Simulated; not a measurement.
{"material": "amorphous SiO₂/largely crystalline HfO₂ with an oxide layer of 50% Ga and 50% Gd", "family": "dipole layers between amorphous silica and largely crystalline hafnia", "design": {"dopant": "Ga", "codopant": "Gd", "share": 50}, "added_cations_1e14_per_cm2": {"Ga": 3.63, "Gd": 3.63}, "method": "Learned potentials made this structure. NEP89 quenched the two films, and PET-MAD relaxed them, and then, with every mass set to 25 u, melted the middle of the stack at 5000 K, held it at 3200 K for 4.5 ps, cooled it to 1400 K in 9 ps and then to 100 K, and relaxed it. r²SCAN in VASP at 420 eV (PAW, Γ point, dipole correction) then relaxed it for up to 12 steps, towards 0.12 eV/Å. Atoms tagged 0 stayed where the potentials put them, and those tagged 2 moved as one body. A threshold shift is the vacuum step of a blank, which is the same stack with a layer of HfO₂, less this stack's. The learned potential is poor for open 4f shells, so it melted Y in place of Gd, and only the DFT relaxation tells the two apart. There Gd is trivalent, with its 4f electrons held in the core, so their levels are left out of the gap. Our DFT code has no PAW file of Eu, Gd or Yb with 4f in the core, so VASP calculated these cells. The undoped ones are our DFT code's.", "check_against_measurements": "This method missed its check: for six elements, differences between mean shifts were 0.32 V off, where 0.25 was allowed and predicting no change gives 0.44. That supports a large change's direction, and not its size. The other quantities are unchecked. No measured shift was compared for Ga. Measured with Gd alone, in other stacks: about −0.35 V from a cap of unknown dose, though +0.11 V without the gate's silicon overlayer (Caraveo-Frescas et al., Applied Physics Letters, 2012).", "limits": "There is no silicon channel, gate metal or fixed charge, and the layer was put at the interface by hand. The potentials have no explicit long-range electrostatics. PET-MAD's energies favour large dipoles more than r²SCAN's do, so it probably exaggerates differences between layers. The slab's free faces can set its gap. The melt's height is fixed by an assumed volume for each oxide, which the added thickness mostly repeats.", "note": "This is one small glass. Its step scatters from glass to glass by 0.6 to 1.2 V, depending on the layer, so only the mean of many is a prediction. A state's shares are of its weight inside VASP's PAW spheres, and another division would give other shares.", "zero_of_the_shifts": "The blank only adds HfO₂ to HfO₂, which should shift nothing, yet its vacuum step lies 0.26 ± 0.05 V from that of the stack with no layer, for an unknown cause. So the zero of these shifts is unsure by about that much, and those from the blank were mostly more negative than the measured ones. This layer's mean shift is negative from the blank and positive from the stack with no layer, so the calculation doesn't show which way it moves a threshold.", "threshold_shift_of_all_cells_V": {"mean": -0.247, "standard_error": 0.072, "cells": 127, "mean_from_the_stack_with_no_layer": 0.017}, "r2SCAN": {"vacuum_step_hafnia_less_silica_eV": -1.387, "slab_gap_eV": 3.888, "highest_filled_state_shares": {"O": 0.94, "Si": 0.0, "Hf": 0.02, "Gd": 0.02, "Ga": 0.02}, "lowest_empty_state_shares": {"O": 0.14, "Si": 0.0, "Hf": 0.85, "Gd": 0.0, "Ga": 0.01}, "threshold_shift_V": 0.933, "largest_force_left_eV_per_angstrom": 0.516, "dopants": {"Ga": {"effective_coordination_number": 4.27, "oxygen_bond_angstrom": 1.895, "share_of_its_oxygens_on_Si": 0.53, "share_of_its_oxygens_on_Hf": 0.53}, "Gd": {"effective_coordination_number": 5.51, "oxygen_bond_angstrom": 2.313, "share_of_its_oxygens_on_Si": 0.68, "share_of_its_oxygens_on_Hf": 0.55}}, "Si_O_Si_bridges": 39, "oxygens_on_one_Si": 18, "O_O_bonds": 0}, "structure_from_the_learned_potentials": {"cell_angstrom": [10.5, 10.5, 29.0], "elements": "O O Si Si Si O O O Si O O Si O O Si O Si O Si Si O O O O O Si O Si O O O O Si O Si Si O O Si O O O O Si O O O O O O Si O O Si O O O O O O Si O Si O Si Si O O O Si Si O O O O O O O Hf O O Hf O Hf O Hf Hf O Hf O Hf Hf O O Hf O O O Hf O O O O O O Hf O O Hf O O Hf O O Hf O Hf O Hf O Hf Hf Hf O Hf O Hf O O O Hf O O O O O O O O O Hf O O Hf O O O Gd Ga O Ga O O O O Ga O O Gd Ga Gd O O Gd", "tags": "11100011100110011011101000011110000000100010011110101111001111101011100022111121112122111221121122212221122111211111211112212211121212112211111211111111111111111111", "positions_angstrom": [[6.419, 9.661, 13.178], [9.53, 0.628, 10.718], [1.083, 6.482, 10.881], [5.177, 0.056, 6.87], [10.236, 8.836, 7.256], [8.065, 0.122, 8.569], [4.751, 10.305, 15.354], [1.651, 10.47, 10.592], [10.088, 5.629, 15.335], [1.141, 4.42, 7.65], [4.697, 5.555, 5.69], [1.05, 3.367, 11.707], [5.618, 4.73, 10.686], [2.021, 5.082, 5.285], [1.091, 3.98, 6.083], [2.373, 7.469, 11.264], [6.468, 0.65, 12.619], [6.965, 6.523, 6.833], [9.04, 10.014, 9.672], [4.769, 5.188, 9.403], [1.083, 6.42, 9.281], [5.476, 10.496, 8.433], [8.277, 6.678, 9.329], [4.266, 1.364, 6.471], [8.49, 2.088, 6.84], [3.159, 6.142, 5.815], [2.283, 10.496, 5.5], [4.94, 0.164, 9.967], [1.056, 5.007, 11.466], [1.562, 2.591, 10.345], [4.529, 6.822, 9.556], [9.384, 10.019, 6.46], [2.674, 8.983, 6.013], [4.204, 9.258, 6.591], [2.622, 1.268, 6.483], [8.585, 3.684, 6.497], [8.774, 4.814, 7.677], [2.877, 6.382, 7.403], [2.216, 1.205, 9.731], [6.706, 0.15, 6.264], [2.934, 7.616, 5.132], [1.292, 8.655, 6.845], [10.296, 0.654, 13.243], [8.154, 0.487, 6.991], [1.854, 2.555, 5.905], [8.281, 8.932, 10.612], [3.207, 4.685, 9.339], [6.062, 0.646, 11.032], [5.836, 4.993, 16.265], [9.471, 7.399, 7.063], [5.616, 5.865, 14.906], [7.084, 4.106, 5.906], [10.227, 7.337, 11.268], [9.416, 1.441, 12.135], [8.802, 6.007, 14.454], [4.286, 9.25, 10.509], [10.009, 3.853, 5.65], [5.543, 4.683, 8.053], [5.587, 1.652, 13.62], [3.321, 1.766, 15.207], [8.609, 7.364, 10.76], [7.718, 6.784, 11.998], [4.893, 1.387, 15.072], [2.164, 1.002, 8.043], [4.009, 7.699, 10.812], [2.068, 5.464, 8.466], [9.958, 2.939, 11.88], [3.822, 1.317, 9.986], [9.83, 6.253, 16.853], [8.352, 6.4, 7.696], [6.032, 5.204, 6.58], [10.206, 9.215, 8.837], [9.445, 3.235, 22.224], [1.939, 10.095, 21.605], [9.52, 1.595, 20.178], [0.29, 2.674, 18.052], [7.421, 7.031, 18.471], [3.227, 7.881, 20.167], [3.382, 8.496, 22.054], [2.89, 4.739, 16.434], [7.873, 4.53, 20.219], [7.693, 9.415, 18.229], [10.023, 8.579, 23.868], [6.05, 3.68, 20.92], [1.97, 1.5, 23.53], [3.15, 1.459, 21.867], [5.952, 7.249, 19.824], [5.129, 5.612, 20.98], [9.651, 10.324, 15.295], [4.199, 3.277, 22.02], [8.756, 1.316, 22.019], [0.49, 0.033, 19.937], [9.525, 10.349, 18.409], [6.88, 4.651, 22.764], [6.032, 10.358, 20.936], [0.054, 5.017, 19.731], [9.836, 6.929, 21.983], [7.282, 7.642, 23.795], [6.007, 6.515, 22.843], [4.104, 6.401, 14.679], [9.95, 10.07, 21.729], [1.574, 3.451, 21.73], [2.05, 8.547, 23.684], [6.878, 1.888, 21.351], [9.372, 8.89, 13.781], [0.696, 6.822, 23.444], [1.793, 6.711, 21.745], [1.857, 1.5, 20.154], [3.456, 8.6, 18.224], [3.227, 2.944, 18.285], [1.962, 4.926, 23.753], [4.785, 1.564, 18.23], [7.606, 9.06, 20.254], [8.64, 1.517, 16.146], [8.943, 1.948, 18.141], [5.414, 9.089, 18.965], [8.789, 5.139, 21.985], [8.257, 3.855, 17.604], [1.517, 3.357, 19.447], [6.436, 7.301, 14.724], [1.327, 6.719, 19.725], [3.093, 5.072, 22.044], [0.582, 3.284, 23.424], [4.604, 6.643, 18.314], [8.452, 8.438, 22.39], [9.965, 1.318, 23.712], [2.481, 10.314, 15.667], [2.664, 5.06, 19.86], [0.872, 1.022, 15.615], [7.449, 10.232, 22.388], [4.35, 4.737, 17.794], [9.986, 5.109, 23.765], [1.468, 9.124, 18.899], [5.466, 8.287, 21.606], [7.478, 6.789, 21.383], [9.992, 7.423, 19.07], [4.011, 6.662, 23.105], [4.377, 10.42, 22.292], [8.312, 9.177, 16.36], [1.889, 6.931, 17.774], [8.826, 5.58, 18.61], [4.599, 1.173, 20.163], [5.58, 3.517, 18.949], [0.757, 10.168, 23.318], [0.622, 9.121, 16.111], [9.976, 4.003, 15.351], [4.856, 7.224, 12.113], [4.679, 8.595, 14.041], [2.581, 6.509, 15.853], [1.802, 3.114, 13.08], [6.094, 5.776, 12.068], [5.678, 2.164, 16.284], [3.457, 0.093, 17.638], [3.243, 8.308, 16.188], [7.897, 1.462, 12.698], [0.226, 7.958, 17.429], [1.056, 6.143, 14.879], [6.899, 0.786, 18.531], [0.932, 9.469, 12.316], [8.108, 7.62, 13.951], [7.68, 3.461, 15.535], [6.166, 4.908, 13.694], [2.532, 9.525, 13.784], [1.565, 3.125, 15.202]]}, "structure_after_r2SCAN": {"cell_angstrom": [10.5, 10.5, 29.0], "elements": "O O Si Si Si O O O Si O O Si O O Si O Si O Si Si O O O O O Si O Si O O O O Si O Si Si O O Si O O O O Si O O O O O O Si O O Si O O O O O O Si O Si O Si Si O O O Si Si O O O O O O O Hf O O Hf O Hf O Hf Hf O Hf O Hf Hf O O Hf O O O Hf O O O O O O Hf O O Hf O O Hf O O Hf O Hf O Hf O Hf Hf Hf O Hf O Hf O O O Hf O O O O O O O O O Hf O O Hf O O O Gd Ga O Ga O O O O Ga O O Gd Ga Gd O O Gd", "tags": "11100011100110011011101000011110000000100010011110101111001111101011100022111121112122111221121122212221122111211111211112212211121212112211111211111111111111111111", "positions_angstrom": [[6.602, 9.599, 13.199], [9.572, 0.564, 10.747], [1.093, 6.5, 10.831], [5.177, 0.056, 6.87], [10.236, 8.836, 7.256], [8.065, 0.122, 8.569], [4.78, 10.251, 15.159], [1.677, 10.492, 10.529], [10.099, 5.638, 14.998], [1.141, 4.42, 7.65], [4.697, 5.555, 5.69], [1.086, 3.396, 11.59], [5.576, 4.648, 10.669], [2.021, 5.082, 5.285], [1.091, 3.98, 6.083], [2.418, 7.444, 11.202], [6.602, 0.573, 12.561], [6.965, 6.523, 6.833], [9.032, 9.992, 9.669], [4.763, 5.16, 9.394], [1.071, 6.445, 9.233], [5.476, 10.496, 8.433], [8.301, 6.697, 9.291], [4.266, 1.364, 6.471], [8.49, 2.088, 6.84], [3.159, 6.142, 5.815], [2.283, 10.496, 5.5], [4.966, 0.144, 9.966], [1.079, 5.028, 11.407], [1.586, 2.622, 10.232], [4.568, 6.806, 9.483], [9.384, 10.019, 6.46], [2.674, 8.983, 6.013], [4.204, 9.258, 6.591], [2.622, 1.268, 6.483], [8.585, 3.684, 6.497], [8.774, 4.814, 7.677], [2.877, 6.382, 7.403], [2.261, 1.224, 9.7], [6.706, 0.15, 6.264], [2.934, 7.616, 5.132], [1.292, 8.655, 6.845], [10.455, 0.828, 13.22], [8.154, 0.487, 6.991], [1.854, 2.555, 5.905], [8.27, 8.913, 10.596], [3.19, 4.694, 9.354], [6.152, 0.548, 10.998], [5.836, 4.864, 16.14], [9.471, 7.399, 7.063], [5.668, 5.793, 14.818], [7.084, 4.106, 5.906], [10.251, 7.359, 11.226], [9.494, 1.489, 12.092], [8.909, 6.355, 14.254], [4.311, 9.231, 10.51], [10.009, 3.853, 5.65], [5.543, 4.683, 8.053], [5.648, 1.601, 13.45], [3.332, 1.703, 14.975], [8.616, 7.342, 10.74], [7.738, 6.657, 11.863], [4.897, 1.328, 14.857], [2.164, 1.002, 8.043], [4.047, 7.663, 10.745], [2.068, 5.464, 8.466], [9.984, 2.979, 11.74], [3.866, 1.317, 10.004], [9.989, 6.104, 16.598], [8.352, 6.4, 7.696], [6.032, 5.204, 6.58], [10.206, 9.215, 8.837], [9.612, 3.069, 21.852], [2.106, 9.929, 21.234], [9.66, 1.41, 19.802], [0.342, 2.668, 17.726], [7.576, 6.882, 18.12], [3.323, 7.765, 19.822], [3.548, 8.33, 21.682], [2.923, 4.601, 16.268], [8.024, 4.347, 19.874], [7.817, 9.318, 17.91], [10.19, 8.413, 23.497], [6.215, 3.512, 20.592], [2.136, 1.334, 23.159], [3.317, 1.293, 21.496], [6.124, 7.103, 19.464], [5.291, 5.459, 20.622], [9.8, 10.375, 15.108], [4.366, 3.111, 21.648], [8.923, 1.15, 21.648], [0.626, -0.121, 19.568], [9.635, 10.234, 17.964], [7.047, 4.485, 22.393], [6.188, 10.21, 20.595], [0.175, 4.898, 19.458], [10.002, 6.763, 21.611], [7.449, 7.476, 23.424], [6.174, 6.349, 22.472], [4.146, 6.228, 14.467], [10.117, 9.904, 21.357], [1.741, 3.285, 21.359], [2.217, 8.381, 23.312], [7.055, 1.73, 21.002], [9.423, 9.095, 13.562], [0.863, 6.656, 23.072], [1.96, 6.545, 21.374], [1.952, 1.343, 19.804], [3.623, 8.468, 17.915], [3.306, 2.76, 18.016], [2.129, 4.76, 23.382], [4.882, 1.446, 17.942], [7.774, 8.914, 19.884], [8.683, 1.443, 15.889], [8.997, 1.903, 17.83], [5.576, 8.96, 18.656], [8.956, 4.973, 21.613], [8.327, 3.763, 17.28], [1.615, 3.206, 19.119], [6.394, 7.269, 14.77], [1.44, 6.569, 19.404], [3.26, 4.906, 21.673], [0.748, 3.118, 23.053], [4.736, 6.559, 18.024], [8.619, 8.272, 22.019], [10.132, 1.152, 23.34], [2.552, 10.245, 15.483], [2.82, 4.91, 19.466], [0.967, 0.963, 15.6], [7.616, 10.066, 22.016], [4.35, 4.623, 17.639], [10.153, 4.943, 23.393], [1.592, 9.012, 18.506], [5.633, 8.121, 21.235], [7.65, 6.631, 21.019], [10.132, 7.315, 18.783], [4.178, 6.496, 22.734], [4.544, 10.253, 21.92], [8.31, 9.023, 15.963], [2.022, 6.788, 17.481], [8.964, 5.443, 18.279], [4.752, 1.037, 19.868], [5.643, 3.376, 18.672], [0.924, 10.002, 22.946], [0.699, 9.0, 15.788], [9.855, 4.026, 14.905], [4.922, 7.149, 12.01], [4.675, 8.492, 13.862], [2.64, 6.359, 15.598], [1.879, 3.077, 12.923], [6.198, 5.701, 11.984], [5.706, 2.08, 16.066], [3.583, -0.038, 17.415], [3.325, 8.213, 15.919], [7.982, 1.471, 12.689], [0.396, 7.862, 17.145], [1.14, 5.987, 14.593], [7.035, 0.675, 18.233], [0.893, 9.439, 12.2], [8.082, 8.022, 14.306], [7.626, 3.365, 15.172], [6.324, 4.85, 13.641], [2.562, 9.523, 13.618], [1.534, 3.092, 15.028]]}, "run_times": ["melt and quench of 2 cells with the learned potential PET-MAD, 64 runs (164 atoms): 2,057 to 6,006 s each on 4 vCPUs (AMD EPYC, Intel Xeon).", "r²SCAN relaxation in VASP, 128 runs (164 atoms): 803 to 10,857 s each on 16 vCPUs (AMD EPYC, Intel Xeon).", "HSE06 single point in VASP, 4 runs (164 atoms): 1,574 to 2,315 s each on 16 vCPUs (AMD EPYC, Intel Xeon)."]}